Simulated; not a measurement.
{"material": "amorphous SiO₂/largely crystalline HfO₂ with an oxide layer of V, at 3.6×10¹⁴ cations/cm²", "family": "thinner and thicker dipole layers between amorphous silica and largely crystalline hafnia", "design": {"dopant": "V", "codopant": null, "share": 50, "cations": 4}, "added_cations_1e14_per_cm2": {"V": 3.63}, "method": "Learned potentials made this structure. NEP89 quenched the two films, and PET-MAD relaxed them, and then, with every mass set to 25 u, melted the middle of the stack at 5000 K, held it at 3200 K for 4.5 ps, cooled it to 1400 K in 9 ps and then to 100 K, and relaxed it. r²SCAN at 500 eV (PAW, Γ point, dipole correction) then relaxed it for up to 12 steps, towards 0.12 eV/Å. Atoms tagged 0 stayed where the potentials put them, and those tagged 2 moved as one body. The undoped stacks' and crystalline oxides' values were calculated beforehand in the DFT code, with the same PAW files. A threshold shift is the vacuum step of a blank, which is the same stack with a layer of HfO₂, less this stack's. The blank's layer has as many cations as this one. What HSE06 adds to the blank is taken from a blank with eight. No cell was tested for whether bonds still join the silica to the hafnia.", "check_against_measurements": "At this dose the method failed its check. With La, Al and Y, mean shifts from the blank were 0.165 V off, where predicting no shift gives 0.166, though the three came out in the measured order. From the stack with no layer, which wasn't the check's zero, they were 0.05 V off. The measured values were interpolated or scaled from other doses, and the other elements and quantities are unchecked at this one. No measured shift was compared for V.", "limits": "There is no silicon channel, gate metal or fixed charge, and the layer was put at the interface by hand. The potentials have no explicit long-range electrostatics. PET-MAD's energies favour large dipoles more than r²SCAN's do, so it probably exaggerates differences between layers. The slab's free faces can set its gap. The melt's height is fixed by an assumed volume for each oxide, which the added thickness mostly repeats.", "note": "This is one small glass. Its step scatters from glass to glass by 0.6 to 1.2 V, depending on the layer, so only the mean of many is a prediction. A state's shares are as the DFT code divides it among the atoms, and another division would give other shares.", "zero_of_the_shifts": "The blank only adds HfO₂ to HfO₂, which should shift nothing, yet its vacuum step lies 0.21 ± 0.05 V from that of the stack with no layer, for an unknown cause. So the zero of these shifts is unsure by about that much, and those from the blank were mostly more negative than the measured ones. This layer's mean shift is negative from the blank and positive from the stack with no layer, so the calculation doesn't show which way it moves a threshold.", "threshold_shift_of_all_cells_V": {"mean": -0.183, "standard_error": 0.064, "cells": 127, "mean_from_the_stack_with_no_layer": 0.032}, "r2SCAN": {"vacuum_step_hafnia_less_silica_eV": -2.372, "slab_gap_eV": 1.229, "highest_filled_state_shares": {"O": 0.95, "Si": 0.02, "Hf": 0.03, "V": 0.0}, "lowest_empty_state_shares": {"O": 0.26, "Si": 0.0, "Hf": 0.02, "V": 0.71}, "threshold_shift_V": 0.734, "largest_force_left_eV_per_angstrom": 0.184, "dopants": {"V": {"effective_coordination_number": 4.08, "oxygen_bond_angstrom": 1.742, "share_of_its_oxygens_on_Si": 0.12, "share_of_its_oxygens_on_Hf": 0.76}}, "Si_O_Si_bridges": 44, "oxygens_on_one_Si": 8, "O_O_bonds": 0}, "HSE06_on_that_structure": {"vacuum_step_hafnia_less_silica_eV": -2.547, "slab_gap_eV": 2.31}, "structure_from_the_learned_potentials": {"cell_angstrom": [10.5, 10.5, 28.0], "elements": "O O Si O Si O Si O O O O Si O Si O O Si O O O O O O Si O O O O Si O O O Si Si Si O O Si O O Si O Si O O Si Si O O Si O Si Si O Si Si O O O O O O O O O O O Si O O Si Si O O Hf Hf O O O Hf Hf O O O O Hf Hf O Hf O Hf Hf O O O O O O O Hf Hf O O O O O O O O O Hf Hf O O O Hf Hf O O Hf O Hf O O O O Hf O Hf Hf O Hf Hf O O O O O Hf O Hf O O O O O O V O O O O V O O O V V", "tags": "00001100111011010101000000110000100001011011001110101111010001100100101011122122111212212221211121221111211112211212122221222111222112221212122111111111111111", "positions_angstrom": [[2.664, 7.051, 7.311], [5.564, 3.476, 7.783], [6.219, 0.589, 6.813], [2.446, 10.055, 8.723], [4.179, 4.06, 11.614], [7.851, 9.887, 9.945], [6.163, 3.412, 6.282], [1.375, 8.033, 5.278], [7.775, 2.881, 12.221], [6.663, 6.521, 9.865], [0.231, 7.485, 11.976], [8.824, 4.387, 7.1], [4.785, 5.572, 11.683], [6.358, 2.123, 12.129], [7.292, 1.156, 7.925], [0.732, 5.37, 10.588], [5.41, 6.345, 5.789], [4.107, 7.101, 9.656], [6.736, 7.254, 5.479], [0.149, 10.012, 9.896], [0.376, 8.959, 7.53], [8.032, 5.595, 7.78], [9.531, 3.603, 8.341], [0.558, 3.048, 8.363], [3.46, 4.846, 8.361], [6.916, 9.828, 6.078], [5.091, 3.087, 12.535], [6.304, 1.499, 10.592], [0.179, 8.973, 5.932], [4.008, 6.889, 5.095], [3.392, 2.081, 8.383], [5.607, 4.732, 5.465], [1.052, 3.917, 11.215], [7.649, 8.38, 6.27], [3.836, 6.4, 8.238], [9.908, 4.815, 5.96], [5.872, 1.86, 5.816], [9.283, 10.416, 10.61], [5.21, 6.528, 7.387], [1.301, 7.737, 9.626], [9.103, 2.963, 13.162], [7.77, 8.082, 7.881], [5.31, 6.826, 10.728], [9.261, 6.944, 9.764], [9.162, 8.438, 5.633], [3.307, 0.58, 7.76], [7.909, 6.804, 8.869], [9.423, 10.052, 12.142], [10.397, 3.488, 12.267], [0.934, 4.253, 5.854], [2.565, 3.971, 11.88], [4.21, 3.451, 8.647], [7.464, 0.957, 9.561], [6.286, 1.003, 13.295], [1.107, 9.189, 8.933], [5.787, 0.018, 14.453], [0.987, 2.714, 5.233], [4.556, 3.474, 10.181], [1.383, 4.032, 7.384], [1.86, 5.415, 5.221], [4.829, 0.07, 7.509], [1.105, 2.962, 9.884], [8.932, 1.474, 10.126], [2.594, 0.757, 6.306], [7.766, 3.491, 6.301], [8.594, 3.907, 14.389], [0.278, 0.039, 5.425], [2.464, 6.873, 5.691], [5.542, 7.989, 11.79], [0.528, 1.597, 7.614], [0.218, 6.877, 10.469], [1.073, 1.298, 6.084], [1.615, 1.863, 17.667], [10.137, 3.817, 19.06], [8.828, 5.426, 18.66], [2.494, 8.764, 22.485], [1.023, 8.767, 21.091], [7.588, 6.324, 13.207], [8.994, 8.775, 20.884], [2.496, 1.762, 22.484], [8.539, 5.774, 14.791], [5.047, 0.217, 18.95], [1.666, 5.06, 17.415], [1.348, 0.015, 22.905], [2.472, 3.555, 19.242], [2.495, 5.26, 22.482], [10.411, 3.513, 21.369], [5.021, 3.462, 19.319], [7.748, 5.266, 22.469], [3.793, 7.013, 22.854], [5.158, 7.015, 21.379], [3.342, 1.799, 18.828], [3.792, 0.013, 22.86], [1.517, 7.191, 15.261], [4.196, 7.383, 14.436], [9.572, 5.956, 16.843], [8.994, 1.765, 20.887], [6.95, 2.125, 17.999], [1.026, 5.263, 21.086], [5.156, 0.014, 21.381], [10.14, 10.232, 13.993], [6.809, 6.557, 15.651], [4.787, 6.936, 19.27], [10.45, 5.793, 13.95], [3.74, 8.768, 20.898], [4.647, 5.105, 17.352], [7.595, 7.162, 18.6], [9.534, 1.574, 13.816], [10.207, 8.668, 17.247], [6.27, 8.766, 21.085], [5.159, 3.514, 21.378], [8.981, 8.737, 18.814], [0.409, 0.277, 15.741], [6.272, 1.763, 21.092], [9.528, 8.173, 14.389], [10.413, 7.015, 21.367], [3.66, 8.729, 18.646], [9.045, 7.018, 22.837], [6.602, 0.012, 22.903], [7.747, 8.766, 22.47], [8.998, 5.266, 20.884], [6.034, 7.459, 13.648], [1.348, 3.515, 22.905], [9.043, 0.017, 22.847], [3.744, 1.761, 20.898], [2.535, 10.445, 18.976], [0.928, 10.394, 17.555], [10.196, 10.355, 19.195], [7.75, 1.763, 22.474], [10.41, 0.017, 21.372], [3.792, 3.51, 22.854], [2.971, 8.78, 14.937], [5.988, 6.75, 17.427], [6.272, 5.266, 21.084], [6.603, 3.518, 22.9], [1.35, 7.012, 22.9], [2.308, 7.155, 18.65], [9.043, 3.516, 22.84], [0.858, 6.993, 17.124], [3.744, 5.26, 20.898], [3.256, 5.363, 18.843], [1.026, 1.766, 21.089], [6.604, 7.016, 22.898], [10.136, 6.967, 19.224], [2.379, 9.011, 16.923], [6.153, 0.56, 15.988], [4.194, 10.285, 14.502], [0.805, 3.489, 17.738], [4.99, 8.453, 17.19], [7.101, 4.687, 17.815], [10.383, 3.321, 16.479], [7.538, 9.981, 18.072], [0.376, 7.383, 13.722], [4.517, 2.389, 17.149], [6.665, 9.181, 14.304], [1.405, 9.164, 13.687], [5.678, 3.519, 17.78], [6.338, 0.566, 17.694]]}, "structure_after_r2SCAN": {"cell_angstrom": [10.5, 10.5, 28.0], "elements": "O O Si O Si O Si O O O O Si O Si O O Si O O O O O O Si O O O O Si O O O Si Si Si O O Si O O Si O Si O O Si Si O O Si O Si Si O Si Si O O O O O O O O O O O Si O O Si Si O O Hf Hf O O O Hf Hf O O O O Hf Hf O Hf O Hf Hf O O O O O O O Hf Hf O O O O O O O O O Hf Hf O O O Hf Hf O O Hf O Hf O O O O Hf O Hf Hf O Hf Hf O O O O O Hf O Hf O O O O O O V O O O O V O O O V V", "tags": "00001100111011010101000000110000100001011011001110101111010001100100101011122122111212212221211121221111211112211212122221222111222112221212122111111111111111", "positions_angstrom": [[2.664, 7.051, 7.311], [5.564, 3.476, 7.783], [6.219, 0.589, 6.813], [2.446, 10.055, 8.723], [4.261, 4.118, 11.605], [7.97, 10.048, 10.118], [6.163, 3.412, 6.282], [1.375, 8.033, 5.278], [7.993, 3.028, 12.279], [6.683, 6.55, 9.87], [0.101, 7.719, 11.85], [8.824, 4.387, 7.1], [4.811, 5.644, 11.666], [6.559, 2.315, 12.095], [7.292, 1.156, 7.925], [0.73, 5.426, 10.801], [5.41, 6.345, 5.789], [4.121, 7.132, 9.642], [6.736, 7.254, 5.479], [0.205, 9.953, 9.905], [0.376, 8.959, 7.53], [8.032, 5.595, 7.78], [9.531, 3.603, 8.341], [0.558, 3.048, 8.363], [3.46, 4.846, 8.361], [6.916, 9.828, 6.078], [5.273, 3.238, 12.516], [6.506, 1.743, 10.554], [0.179, 8.973, 5.932], [4.008, 6.889, 5.095], [3.392, 2.081, 8.383], [5.607, 4.732, 5.465], [1.132, 3.938, 11.275], [7.649, 8.38, 6.27], [3.836, 6.4, 8.238], [9.908, 4.815, 5.96], [5.872, 1.86, 5.816], [9.456, 10.623, 10.591], [5.21, 6.528, 7.387], [1.327, 7.679, 9.585], [9.248, 3.094, 13.31], [7.77, 8.082, 7.881], [5.332, 6.89, 10.712], [9.285, 6.89, 9.714], [9.162, 8.438, 5.633], [3.307, 0.58, 7.76], [7.915, 6.798, 8.854], [9.782, 10.628, 12.146], [10.6, 3.402, 12.413], [0.934, 4.253, 5.854], [2.659, 3.985, 11.899], [4.21, 3.451, 8.647], [7.589, 1.067, 9.537], [6.508, 1.152, 13.2], [1.14, 9.145, 8.912], [5.978, 0.263, 14.406], [0.987, 2.714, 5.233], [4.568, 3.487, 10.18], [1.383, 4.032, 7.384], [1.86, 5.415, 5.221], [4.829, 0.07, 7.509], [1.124, 3.05, 9.895], [9.102, 1.599, 9.938], [2.594, 0.757, 6.306], [7.766, 3.491, 6.301], [8.81, 4.212, 14.399], [0.278, 0.039, 5.425], [2.464, 6.873, 5.691], [5.572, 8.072, 11.758], [0.528, 1.597, 7.614], [0.208, 6.893, 10.454], [1.073, 1.298, 6.084], [2.015, 2.294, 17.501], [10.549, 4.278, 18.928], [9.223, 5.888, 18.552], [2.92, 9.225, 22.356], [1.45, 9.228, 20.962], [7.8, 6.607, 13.127], [9.42, 9.236, 20.755], [2.922, 2.223, 22.355], [8.799, 6.1, 14.682], [5.482, 0.736, 18.85], [2.08, 5.489, 17.273], [1.774, 0.476, 22.776], [2.84, 3.978, 19.124], [2.921, 5.721, 22.353], [10.838, 3.974, 21.24], [5.408, 3.922, 19.186], [8.174, 5.726, 22.34], [4.219, 7.474, 22.725], [5.584, 7.475, 21.25], [3.741, 2.247, 18.696], [4.218, 0.474, 22.73], [1.666, 7.61, 15.163], [4.36, 7.786, 14.475], [9.93, 6.38, 16.745], [9.421, 2.225, 20.758], [7.331, 2.628, 17.745], [1.453, 5.724, 20.957], [5.582, 0.475, 21.252], [10.411, 10.556, 13.981], [7.076, 6.87, 15.563], [5.194, 7.329, 19.154], [10.7, 6.125, 13.871], [4.166, 9.229, 20.77], [5.043, 5.535, 17.204], [8.024, 7.654, 18.473], [9.499, 1.763, 14.197], [10.567, 9.174, 17.061], [6.696, 9.226, 20.956], [5.585, 3.974, 21.249], [9.404, 9.239, 18.675], [1.345, 0.441, 15.364], [6.698, 2.223, 20.963], [9.725, 8.585, 14.299], [10.839, 7.475, 21.238], [4.046, 9.114, 18.538], [9.471, 7.478, 22.708], [7.028, 0.473, 22.774], [8.173, 9.226, 22.341], [9.424, 5.727, 20.755], [6.175, 7.677, 13.611], [1.774, 3.975, 22.776], [9.469, 0.478, 22.718], [4.17, 2.222, 20.769], [2.964, 10.874, 18.781], [1.411, 10.801, 17.358], [10.677, 10.8, 19.045], [8.176, 2.224, 22.345], [10.836, 0.478, 21.242], [4.218, 3.971, 22.725], [3.057, 9.19, 14.777], [6.402, 7.217, 17.363], [6.698, 5.726, 20.955], [7.029, 3.979, 22.771], [1.776, 7.472, 22.771], [2.703, 7.539, 18.615], [9.469, 3.977, 22.711], [1.214, 7.422, 17.049], [4.17, 5.721, 20.769], [3.651, 5.774, 18.726], [1.452, 2.226, 20.96], [7.03, 7.477, 22.769], [10.552, 7.453, 19.084], [2.746, 9.267, 16.869], [6.446, 0.896, 15.889], [4.382, 10.654, 14.491], [1.205, 3.931, 17.596], [5.462, 8.943, 17.186], [7.471, 5.153, 17.803], [10.773, 3.753, 16.344], [7.977, 10.511, 17.966], [0.518, 7.747, 13.542], [4.893, 2.833, 17.026], [6.798, 9.392, 14.265], [1.602, 9.29, 13.325], [6.034, 4.005, 17.63], [6.724, 1.036, 17.563]]}, "run_times": ["melt and quench of 2 cells with the learned potential PET-MAD, 64 runs (158 atoms): 4,164 to 5,514 s each on 4 vCPUs (AMD EPYC).", "r²SCAN relaxation, 128 runs (158 atoms): 107 to 878 s each on 16 vCPUs (AMD EPYC, Intel Xeon).", "HSE06 single point, 4 runs (158 atoms): 490 to 1,251 s each on 16 vCPUs (AMD EPYC, Intel Xeon)."]}